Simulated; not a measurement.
{"formula": "CaZr2Zn3", "space_group": "P4/mmm", "property": "optical response and colour of a metal", "method": {"name": "r²SCAN", "program": "dft", "known_error": "In our tests on 21 metals, its reflectance near 633 nm missed the measured one by 4 percentage points in the median, but by 19 to 28 in copper, TiN and AuAl₂, and in an earlier test by 38 in VN."}, "notes": ["The spectrum is that of independent particles, without local fields or spin–orbit coupling. The free electrons' damping isn't calculated, but taken as 0.1 eV. The transitions between bands are smeared by 0.1 eV, and their lifetimes, which would smooth peaks and dips, are left out.", "A reflectance is a flat surface's at normal incidence, and the colour is that of its mirror reflection in daylight. They and ε are means over polarisations. The film is free-standing and has that mean ε, and the sunlight is AM1.5G. The sphere is far smaller than the wavelength, and a value for a range is a mean over photon energy. The dip is the lowest clear local minimum from 390 to 750 nm, and its place is only rough.", "The lowest plasmon is taken as the first energy at which ε₁ rises through zero with an ε₂ under 2, or under 5 if that zero is sharp. The strongest peak of energy loss can lie far higher. Over 8 eV ε₁ often grazes zero, so the plasmon can be many eV wide, and another zero could have counted. Its energy hasn't been tested against measurement."], "values": {"unscreened_plasma_energy_of_free_electrons_eV": 2.76, "least_unscreened_plasma_energy_over_polarisations_eV": 1.87, "polarisation_of_plasmon_and_onset": "across c", "lowest_plasmon_eV": 13.84, "interband_onset_eV": null, "reflectance_percent": {"450 nm": 51, "550 nm": 52, "633 nm": 51, "650 nm": 51}, "permittivity_at_633_nm": {"ε1": 2.4, "ε2": 19}, "dip_in_reflectance": {"wavelength_nm": 390, "reflectance_percent": 45}, "interband_ε2": {"0.5 eV": 37, "0.75 eV": 42, "1 eV": 24, "1.25 eV": 25, "1.5 eV": 28, "2 eV": 19, "3 eV": 12, "5 eV": 6.1}, "colour_CIELAB": {"L*": 77, "a*": -2, "b*": 1, "C*": 3}, "sunlight_absorbed_by_an_opaque_piece_percent": 46, "daylight_through_a_10_nm_film_percent": 23, "width_of_hyperbolic_range_eV": 0.0, "absorption_of_a_small_sphere_in_water_um2_per_um3": {"400 to 700 nm": 16, "700 to 1350 nm": 5.0}, "mean_interband_ε2_from_800_to_2500_nm": 30}, "structure": {"cell": {"a": 3.417, "c": 10.263}, "sites": [["Ca", "1a", 0, 0, 0], ["Zr", "2g", 0, 0, 0.3407], ["Zn", "1d", 0.5, 0.5, 0.5], ["Zn", "2h", 0.5, 0.5, 0.1972]], "relaxed_in": "r²SCAN", "starting_structure": "a calculated one from the Alexandria database"}, "ground_state": {"method": "r²SCAN", "program": "dft", "energy_above_hull_meV_per_atom": 36, "magnetic_order": "none"}, "notes_on_the_results": {"notes": ["The free electrons' plasma energy is 2.76 eV (3.1 across c and 1.9 along c). The plasmon is given for light polarised across c, where the crystal conducts best. That polarisation's ε₁ first rises through zero at 0.45 eV, but with an ε₂ of 46 that is too damped to count as a plasmon. The lowest zero that is sharp, or has little loss, is the plasmon at 13.84 eV.", "Up to 8 eV, the mean ε₂ of the transitions between bands has local peaks of 45 at 0.6 eV and 6.9 at 7.2 eV. For light polarised across c, the ε₂ of the transitions between bands is already over 1 at 0.3 eV, the lowest energy that is looked at, so no onset is given. A clear window, in which it stays under 1 just above the plasmon, is looked for only where the plasmon lies under 5 eV.", "At 633 nm, depending on the polarisation, it reflects 53% across c and 46% along c, a contrast of 7 points.", "The absorption of a small sphere of it in water has no strong, clear peak between 0.5 and 5 eV, but rises to 72 μm² per μm³ by 5 eV. The sphere's plasmon needs ε₁ near −3.5 and a small ε₂.", "From 5.09 eV to 5.67 eV, ε₁ is negative for one polarisation and positive for another, and that is the widest of several such stretches. But to count as hyperbolic it has to be larger in size than ε₂ in both, and no such range is 0.05 eV wide. Within that stretch it comes nearest at 5.20 eV, where ε is 0.31 + 5.5i across c and −3.6 + 6.2i along c."]}, "run_times": {"this_property": ["r²SCAN single point with independent-particle optics (6 atoms, 486 k-points, 86 bands, k·p interpolation between the k-points): 39 s on 4 vCPUs (AMD EPYC)."]}}